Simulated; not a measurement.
{"formula": "BaSrYSbO6", "space_group": "F-43m", "property": "electronic permittivity and Born charges", "method": {"name": "HSE06 perturbation theory, with the ions held, on the structure from r²SCAN", "program": "dft", "known_error": "In our tests of HSE06 on 19 crystals without moments, the electronic permittivity was typically 2% from the measured one, and at worst 35% too low."}, "notes": ["The indices and the reflectance, at normal incidence, hold well below the gap and above the vibrations, and the polarisability is by Clausius and Mossotti's relation.", "Tensors have x along a and y in the plane of a and b, and a Born tensor is that of the atom at its site's listed position, with a row for each direction of the field.", "The values leave out spin–orbit coupling.", "The remaining notes are on the crystal's structure and ground state.", "The gap in r²SCAN is typically 20 to 30% too narrow, by our tests."], "caution": "Some of these results are doubtful; see the notes after them.", "structure": {"cell": {"a": 8.373}, "sites": [["Ba", "4a", 0, 0, 0], ["Sr", "4b", 0.5, 0.5, 0.5], ["Y", "4c", 0.25, 0.25, 0.25], ["Sb", "4d", 0.75, 0.75, 0.75], ["O", "24g", 0.5135, 0.25, 0.25]], "relaxed_in": "r²SCAN", "starting_structure": "a calculated one from the Materials Project"}, "values": {"electronic_permittivity": 3.67, "refractive_index": 1.92, "principal_refractive_indices": [1.917, 1.917, 1.917], "birefringence": 0.0, "reflectance_below_the_gap": 0.099, "electronic_polarisability_Å3_per_formula_unit": 16.5, "electronic_permittivity_tensor": [[3.67, 0, 0], [0, 3.67, 0], [0, 0, 3.67]], "born_charges_e": [{"site": "Ba", "mean": 2.7}, {"site": "Sr", "mean": 2.58}, {"site": "Y", "mean": 4.12}, {"site": "Sb", "mean": 4.86}, {"site": "O", "mean": -2.38, "tensor": [[-3.35, 0, 0], [0, -1.9, 0.1], [0, 0.1, -1.9]]}]}, "ground_state": {"method": "r²SCAN", "program": "dft", "energy_above_hull_meV_per_atom": 27, "magnetic_order": "none"}, "notes_on_the_results": {"notes": ["The structure's stability wasn't tested in HSE06. In r²SCAN a vibration at Γ is imaginary, at 126i cm⁻¹.", "The remaining notes are on the crystal's structure and ground state.", "Another structure of this formula, one from the Materials Project in space group P222, lies 12 meV per atom below the crystal."]}, "run_times": {"this_property": ["HSE06 single point (10 atoms, 16 k-points): 7 s on 16 vCPUs (Intel Xeon).", "HSE06 DFPT permittivity and Born charges with their ground state (10 atoms, 16 k-points, further k-points of its own for the field's response): 35 s on 16 vCPUs (Intel Xeon).", "Together these used 11 vCPU-minutes."]}}